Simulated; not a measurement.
{"formula": "K2U3N6", "space_group": "C2/m", "property": "refractive index and optical absorption", "method": {"name": "r²SCAN by independent particles, moved to HSE06's gap, without excitons, local fields, phonons or spin–orbit coupling", "program": "dft", "known_error": "We have no test on magnets, and in our tests on 54 other crystals with direct gaps over 1.2 eV, it missed the refractive index measured below the gap by 3% on average."}, "notes": ["Spin–orbit coupling, which is left out, splits a partly filled f shell, and may change the gap and this spectrum markedly.", "The onsets share the error of HSE06's gap. We have no test on such magnets, and in our tests on four magnetic dioxides of actinides HSE06 missed the measured gap by 0.3 eV on average.", "Coordinates of k are in the reciprocal axes of the conventional cell.", "The remaining notes are on the crystal's structure and ground state.", "A partly filled 5f shell has several states in r²SCAN, and a calculation can end in one that is up to 0.1 eV per atom above the lowest, with another gap and another ranking of the magnetic orders. In our tests against measurement, r²SCAN bound U₂N₃ too strongly, by 0.12 to 0.15 eV per atom, though it had UN's formation energy right.", "The ground state's moments on uranium are the spins alone, without the orbital moments that spin–orbit coupling brings. The real moments on uranium, and their order, may be quite different, or they may vanish.", "r²SCAN puts the filled 5f levels of uranium too high and the empty ones too low, so the real gap may be much wider than r²SCAN's.", "The ground state's two gaps alone don't show whether spin–orbit coupling has inverted the bands.", "With spin–orbit coupling a gap in r²SCAN is usually too narrow, unless the bands are inverted, so it needn't be nearer the real one than the gap without.", "r²SCAN can choose the wrong magnetic order, or give one to a crystal that really has none."], "caution": "Some of these results are doubtful; see the notes after them.", "values": {"refractive_index_at_long_wavelengths": 2.32, "electronic_permittivity": 5.37, "refractive_index_at_589_nm": 2.47, "refractive_index_at_589_nm_by_polarisation": {"perpendicular to the ab plane": 2.02, "along b": 2.64, "along a": 2.68}, "birefringence_at_long_wavelengths": 0.531, "birefringence_at_589_nm": 0.656, "abbe_number": null, "onset_of_direct_absorption_at_1_per_μm_eV": 2.68, "onset_above_band_gap_eV": 0.08, "onset_of_direct_absorption_at_10_per_μm_eV": 2.68, "direct_absorption_at_589_nm_per_μm": 0, "efficiency_of_an_ideal_solar_cell_0.5_μm_thick_by_direct_absorption_percent": 7.7}, "structure": {"cell": {"a": 6.07, "b": 10.587, "c": 6.747, "beta": 106.88}, "sites": [["K", "4g", 0, 0.1666, 0], ["U", "2c", 0, 0, 0.5], ["U", "4h", 0, 0.333, 0.5], ["N", "4i", 0.2655, 0, 0.352], ["N", "8j", 0.2108, 0.1674, 0.6504]], "relaxed_in": "r²SCAN", "starting_structure": "a calculated one from the Alexandria database"}, "ground_state": {"method": "r²SCAN", "program": "dft", "energy_above_hull_meV_per_atom": 47, "magnetic_order": "antiferromagnetic"}, "notes_on_the_results": {"notes": ["Every transition is moved up by 2.00 eV, which makes the least direct gap 2.68 eV, as in HSE06. The band gap in HSE06 is 2.59 eV, and without phonons nothing is absorbed between the two.", "The transition across r²SCAN's least direct gap, at a point near k = (0.39, 1, −0.33), is weak: its Kane energy 2|p|²/m is 0.03 eV, as a mean over polarisations. No transition at that point up to 3.0 eV higher has a mean Kane energy of 1 eV. But absorption is strong just above that gap, so the transition across the least direct gap doesn't describe the edge.", "Up to 10 eV, the mean ε₂, smoothed by 0.1 eV, has peaks of 7.8 at 5.5 eV and 6.6 at 6.3 eV.", "The mean index rises by 0.3180 from 656 to 486 nm, for an Abbe number of 4.6, which doesn't count, since the crystal absorbs at or near those wavelengths.", "Sunlight (AM1.5G) offers 5.1 mA/cm² above the band gap of 2.59 eV, of which a film 500 nm thick on a mirror, with no reflection at its front, absorbs 3.7 by direct transitions. With only the radiative loss of a perfect absorber with that gap, a film's efficiency would be 7.7%. That is as uncertain as the absorption near the edge.", "The shift exceeds the gap that it corrects, so the strength of the absorption near the edge is uncertain. Where that absorption is strong, the index is uncertain too, even at long wavelengths. In a magnet one shift for all transitions is crude, and those within an ion's own shell, which colour many such crystals, are missing. With uranium, spin–orbit coupling could lower the edge by anything from almost nothing to about 1.2 eV, and no value from this spectrum is corrected for that. If p, d or f levels of uranium form a band edge, spin–orbit coupling mixes them, which can brighten a weak or forbidden transition, though not one that parity forbids. r²SCAN misplaces the f levels of uranium, so the transitions from or to them are unreliable."]}, "run_times": {"this_property": ["HSE06 single point with band energies, 2 runs (11 atoms, 36 k-points, bands at 6 k-points, spin-polarised): 2.5 to 2.9 min each on 16 vCPUs.", "PBEsol+U single point, 2 runs (11 atoms, 18 k-points, spin-polarised): 21 to 25 s each on 4 vCPUs (Intel Xeon).", "PBEsol+U search for the lowest filling of the orbitals (11 atoms, 18 k-points, spin-polarised, light settings): 90 s on 4 vCPUs (Intel Xeon).", "r²SCAN single point with independent-particle optics, 2 runs (11 atoms, 192 k-points, spin-polarised): 72 s (1 k-point for the optics, 52 empty bands) and 11 min (77 empty bands, k·p interpolation between the k-points) on 16 vCPUs (Intel Xeon).", "Together these used 4.8 vCPU-hours."]}}